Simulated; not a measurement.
{"formula": "Na5LaW4O16", "space_group": "I4_1/a", "property": "electric field gradients and quadrupole couplings", "method": {"name": "r²SCAN", "program": "dft", "known_error": "In our tests on 74 crystals, 83 quadrupole couplings of various elements lay typically 10% from the measured ones, and within 25% four times in five, though small ones can be far off."}, "notes": ["The gradients are for atoms at rest. Vzz is the tensor's principal value of largest size. A coupling is the size of eQVzz/h, for the isotope's tabulated quadrupole moment Q (Stone, IAEA, INDC(NDS)-0833, 2021). A site's number counts its element's sites in the structure's order.", "Spin–orbit coupling is left out, which can move the gradients at and beside W. In our tests it moved some heavy elements' by next to nothing, and Bi's in Bi₂Se₃ by over half.", "We haven't compared a gradient at W with measurement, so the known error doesn't cover it.", "The remaining notes are on the crystal's structure and ground state.", "In a wide-gap oxide of Ti, V, Nb, Ta, Mo or W, the gap in r²SCAN is typically 0 to 15% below the measured edge of absorption, by our tests."], "caution": "Some of these results are doubtful; see the notes after them.", "structure": {"origin_choice": 2, "cell": {"a": 11.637, "c": 11.447}, "sites": [["Na", "4a", 0, 0.25, 0.125], ["Na", "16f", 0.1226, 0.0449, 0.8404], ["La", "4b", 0, 0.25, 0.625], ["W", "16f", 0.0973, 0.0691, 0.3572], ["O", "16f", 0.0268, 0.3989, 0.2727], ["O", "16f", 0.0607, 0.3677, 0.7972], ["O", "16f", 0.086, 0.4358, 0.5624], ["O", "16f", 0.183, 0.4663, 0.9877]], "relaxed_in": "r²SCAN", "starting_structure": "a calculated one from the Materials Project"}, "values": {"sites": {"Na1": {"Vzz_1e21_V_per_m2": -0.91, "asymmetry": 0.0, "Vzz_axis": "along c", "isotope": "23Na", "quadrupole_coupling_size_MHz": 2.29, "highest_NQR_line_MHz": 1.14}, "Na2": {"Vzz_1e21_V_per_m2": -0.84, "asymmetry": 0.63, "Vzz_axis": "towards a neighbouring O", "isotope": "23Na", "quadrupole_coupling_size_MHz": 2.11, "highest_NQR_line_MHz": 1.12}, "La": {"Vzz_1e21_V_per_m2": -3.04, "asymmetry": 0.0, "isotope": "139La", "quadrupole_coupling_size_MHz": 15.1, "highest_NQR_line_MHz": 3.24}, "W": {"Vzz_1e21_V_per_m2": -13.5, "asymmetry": 0.38}, "O1": {"Vzz_1e21_V_per_m2": 1.27, "asymmetry": 0.96, "isotope": "17O", "quadrupole_coupling_size_MHz": 0.789, "highest_NQR_line_MHz": 0.21}, "O2": {"Vzz_1e21_V_per_m2": 2.33, "asymmetry": 0.39, "isotope": "17O", "quadrupole_coupling_size_MHz": 1.44, "highest_NQR_line_MHz": 0.421}, "O3": {"Vzz_1e21_V_per_m2": 2.48, "asymmetry": 0.3, "isotope": "17O", "quadrupole_coupling_size_MHz": 1.53, "highest_NQR_line_MHz": 0.452}, "O4": {"Vzz_1e21_V_per_m2": -1.06, "asymmetry": 0.95, "isotope": "17O", "quadrupole_coupling_size_MHz": 0.654, "highest_NQR_line_MHz": 0.174}}}, "ground_state": {"method": "r²SCAN", "program": "dft", "energy_above_hull_meV_per_atom": 8, "magnetic_order": "none"}, "notes_on_the_results": {"notes": ["Where the asymmetry is near 1, Vzz's sign and axis say little."]}, "run_times": {"this_property": ["r²SCAN single point with electric field gradients (52 atoms, 4×4×4 k-mesh): 22 s on 16 vCPUs (AMD EPYC)."]}}